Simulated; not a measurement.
{"formula": "TlFe2AuCl8", "space_group": "P-1", "property": "magnetic ground state among collinear orders", "method": {"name": "r²SCAN+U+rVV10 (U = 2.5 eV on Fe)", "program": "dft", "known_error": "On oxides and halides with a U in our tests, it told rightly whether a magnet has a net moment or is an antiferromagnet in 158 of 184, missed measured ordered moments by 0.3 μB on average, and gave an order to 10 of 11 that really have none. Its competing phases and elements may have used any of our builds. Put on one zero, their energies agreed within 0.13 meV per atom in nine of ten, but about one magnetic run in fifty ended in another state."}, "notes": ["The moments are spins alone, and a site's is that within a sphere whose radius is about 0.4 of its atom's shortest bond.", "A label such as Cl3 counts that element's sites, in the structure's order.", "The values with spin–orbit coupling rest on a further run, with no atom moved and the spins started along c. All the others leave it out.", "In our tests on five chlorides and bromides, the gap in r²SCAN with a U was up to 1.5 eV too narrow.", "With spin–orbit coupling a gap in r²SCAN+U+rVV10 is usually too narrow, so it needn't be nearer the real one than the gap without."], "caution": "Some of these results are doubtful; see the notes after them.", "values": {"magnetic_order": "antiferromagnetic", "kind_of_order_is_decided_in_this_method": true, "net_moment_μB_per_formula_unit": 0.0, "site_moments_μB": {"Fe": [3.86, -3.86], "Cl3": [0.15, -0.15], "Cl1": [0.15, -0.15], "Cl4": [0.16, -0.16], "Cl2": [0.1, -0.1]}, "with_spin_orbit": {"sizes_of_spin_moments_μB": {"Fe": 3.86, "Cl": 0.14}}, "without_it_on_the_same_k_points": {"sizes_of_spin_moments_μB": {"Fe": 3.86, "Cl": 0.14}}, "list_of_orders": [{"order": "the ground state's order (spins opposed in all of the Fe–Fe pairs at 5.13 Å, all at 5.25 Å, none at 5.69 Å and all at 5.80 Å)", "energy_meV_per_magnetic_atom": -5.9}, {"order": "spins opposed in none of the Fe–Fe pairs at 5.13 Å, none at 5.25 Å, none at 5.69 Å and all at 5.80 Å", "energy_meV_per_magnetic_atom": -5.4}, {"order": "spins opposed in all of the Fe–Fe pairs at 5.13 Å, none at 5.25 Å, all at 5.69 Å and none at 5.80 Å", "energy_meV_per_magnetic_atom": -5.0}, {"order": "spins opposed in none of the Fe–Fe pairs at 5.13 Å, all at 5.25 Å, none at 5.69 Å and none at 5.80 Å", "energy_meV_per_magnetic_atom": -4.9}, {"order": "parallel spins", "energy_meV_per_magnetic_atom": 0}]}, "structure": {"cell": {"a": 6.501, "b": 6.592, "c": 8.839, "alpha": 75.83, "beta": 87.91, "gamma": 61.54}, "sites": [["Tl", "1a", 0, 0, 0], ["Fe", "2i", 0.3282, 0.4363, 0.762], ["Au", "1f", 0.5, 0, 0.5], ["Cl", "2i", 0.0311, 0.7974, 0.6911], ["Cl", "2i", 0.2362, 0.1977, 0.661], ["Cl", "2i", 0.3375, 0.5915, 0.3125], ["Cl", "2i", 0.3523, 0.3011, 0.0174]], "relaxed_in": "r²SCAN+U+rVV10 (U = 2.5 eV on Fe)", "starting_structure": "a calculated one from the Alexandria database"}, "ground_state": {"method": "r²SCAN+U+rVV10", "program": "dft", "energy_above_hull_meV_per_atom": 71}, "notes_on_the_results": {"notes": ["By their coarse meshes of k-points, the list's energies can be several meV off.", "The crystal's relaxation began in space group C2/m with 12 atoms in the primitive cell, and didn't keep that symmetry.", "Spins are opposed in all of the Fe–Fe pairs at 5.13 Å and in all at 5.25 Å. The spins form alternating (012) layers, 3.9 Å apart.", "This is the lowest state found from 31 collinear starts. The list's distances and energies, per Fe, are from rougher runs with fewer k-points, on one structure close to the final one. With the two compared states relaxed and with the full k-points, this state lies 5.8 meV per Fe below parallel spins. The list leaves out further states.", "Parallel spins end 187 meV per Fe lower from a later start than from their first one, which may come from another structure, other moments or another filling of the orbitals."]}}